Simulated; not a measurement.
{"material": "P6/mmm SrAg₅(10-10) on Im-3m Fe(110)", "family": "joints between two conductors", "design": {"substrate": "Fe", "film": "SrAg5", "fit": 1}, "method": "One abrupt interface between two stoichiometric slabs in vacuum, at 0 K, with the film strained to the substrate. Indices are on the axes of each space group's standard setting. Each crystal was relaxed beforehand in r²SCAN+rVV10 in VASP. The learned potential PET-MAD ranked its faces and endings, and with D3 chose the arrangement, and but for magnetic metals and some other magnets set the film's thinning and inner displacements and each slab's far face, which DFT holds as they are. r²SCAN+rVV10 in our DFT code (PAW, 480 eV, dipole correction) relaxed up to 6 Å on each side of the interface, and the same atoms of each slab alone, for up to three pairs of endings. The values are those of the pair with the highest work of separation less the cost of its two cuts, which is the potential's less what the bare slabs gain in DFT.", "check_against_measurements": {"summary": "The works were compared with published values for 30 pairs. The 6 pairs of solid elements, whose values rest on estimated surface energies, were 0.27 J/m² off (root mean square), but the 24 of a metal on a carbide, nitride or boride, mostly measured as liquid drops and then raised by 28% (the median by which the solid metals' calculated surface energies exceed their liquids' measured surface tensions), were 1.3 J/m² too high on average, and their differences hardly beat predicting none (1.15 against 1.26 J/m²). The work functions of 41 faces, nearly all of elements, were 0.31 eV off, and 0.11 eV too low on average. Works between other compounds, and the distance, are unchecked. About a fifth of the library was added after this comparison: most of its magnets, ordered alloys and semimetals, every crystal of over 24 atoms, and those with Pr, Nd or a noble gas.", "properties": {"work of separation": {"bar": "missed, with an error in a change of 1.18 J/m², against a bar of 0.45 and 1.44 for predicting no change", "least_change_taken_as_resolved": "1.45 J/m²"}, "contact potential": {"bar": "missed, with an error in a change of 0.41 eV, against a bar of 0.30 and 0.82 for predicting no change", "least_change_taken_as_resolved": "0.45 eV"}}}, "warnings": ["Nothing tests how far the two crystals would react in time, or whether this interface could be grown. Other faces, endings or oxygen contents can give very different values."], "substrate": {"formula": "Fe", "space_group": "Im-3m", "lattice_lengths_A": [2.855, 2.855, 2.855], "face": "(110)", "cells_in_the_ending": 1, "outer_planes_before_relaxing": "Fe, Fe at 2.0 Å", "bare_work_function_eV": 5.02}, "film": {"formula": "SrAg5", "space_group": "P6/mmm", "lattice_lengths_A": [5.697, 5.697, 4.548], "face": "(10-10)", "cells_in_the_ending": 1, "outer_planes_before_relaxing": "Ag, Ag₂ at 0.8 Å, Ag at 1.6 Å", "on_the_relaxed_bare_face": "each element's outermost atom lies at a depth of 0.0 Å for Ag and 3.1 Å for Sr", "note": "The lattice lengths are the unstrained crystal's, and the bare levels the strained film's.", "bare_work_function_eV": 4.2}, "fit": "2 cells of SrAg₅(10-10) on 9 of Fe(110), with [0001] along [1-13], in 51.9 Å² and 90 atoms; the film is strained by +4.5% and −4.2% in the plane and +0.0% along its normal", "values": {"work_of_separation_J_per_m2": 2.56, "shortest_distance_across_A": 2.55, "contact_potential_eV": -0.81}, "standard_errors": {}, "definitions": {"work_of_separation_J_per_m2": "The energy to part the interface into two relaxed slabs, with the film still strained.", "shortest_distance_across_A": "The shortest distance between an atom of the substrate and one of the film.", "contact_potential_eV": "The film's work function less the substrate's, on the bare faces that join."}, "search": ["the learned potential PET-MAD, with D3's dispersion, relaxed 32 placings of 2 pairs of endings, and has a work of separation of 3.01 J/m² for this one", "SrAg₅ ends, before relaxing and in one cell of its face, in Ag, Ag₂ at 0.8 Å, Ag at 1.6 Å", "the potential has no spin, and was given Cr in place of Fe", "in the search, ferromagnetic Fe kept its bulk's structure throughout"], "other_endings": ["in the same DFT with SrAg₅ ending in SrAg, Ag at 1.6 Å, Ag₂ at 2.5 Å, which ranks 0.27 J/m² behind: contact potential −1.90 eV and work of separation 2.29 J/m², with a bare work function of 3.11 eV for SrAg₅ and Ag–Fe nearest across (its joined cell's furthest atom, of Sr, moved 0.20 Å)"], "bonding": "shortest distance across 2.55 Å (Ag–Fe, the film's atom first); contacts within 1.17 times their covalent radii and 0.7 Å of both atoms' shortest: Ag–Fe 44.3 per nm² at 2.55–3.24 Å", "structure": {"cell_A": [[0.824, 4.662, 0.0], [-10.714, 2.331, 0.0], [0.0, 0.0, 38.4]], "symbols": "Fe Fe Fe Fe Fe Fe Fe Fe Fe Fe Fe Fe Fe Fe Fe Fe Fe Fe Fe Fe Fe Fe Fe Fe Fe Fe Fe Fe Fe Fe Fe Fe Fe Fe Fe Fe Fe Fe Fe Fe Fe Fe Fe Fe Fe Fe Fe Fe Fe Fe Fe Fe Fe Fe Sr Ag Ag Ag Ag Ag Sr Ag Ag Ag Ag Ag Sr Ag Ag Ag Ag Ag Sr Ag Ag Ag Ag Ag Sr Ag Ag Ag Ag Ag Sr Ag Ag Ag Ag Ag", "substrate_atoms": 54, "positions_from_the_learned_potential_A": [[-7.42, 3.5, 6.77], [-8.24, 2.33, 8.79], [-7.42, 3.5, 10.81], [-8.24, 2.33, 12.83], [-7.42, 3.5, 14.85], [-8.24, 2.33, 16.87], [-8.24, 5.83, 6.77], [-9.07, 4.66, 8.79], [-8.24, 5.83, 10.81], [-9.07, 4.66, 12.83], [-8.24, 5.83, 14.85], [-9.07, 4.66, 16.87], [-4.94, 3.5, 6.77], [-5.77, 2.33, 8.79], [-4.94, 3.5, 10.81], [-5.77, 2.33, 12.83], [-4.94, 3.5, 14.85], [-5.77, 2.33, 16.87], [-5.77, 5.83, 6.77], [-6.59, 4.66, 8.79], [-5.77, 5.83, 10.81], [-6.59, 4.66, 12.83], [-5.77, 5.83, 14.85], [-6.59, 4.66, 16.87], [-2.47, 3.5, 6.77], [-3.3, 2.33, 8.79], [-2.47, 3.5, 10.81], [-3.3, 2.33, 12.83], [-2.47, 3.5, 14.85], [-3.3, 2.33, 16.87], [-4.12, 1.17, 6.77], [-4.12, 4.66, 8.79], [-4.12, 1.17, 10.81], [-4.12, 4.66, 12.83], [-4.12, 1.17, 14.85], [-4.12, 4.66, 16.87], [-9.89, 3.5, 6.77], [0.0, 0.0, 8.79], [-9.89, 3.5, 10.81], [0.0, 0.0, 12.83], [-9.89, 3.5, 14.85], [0.0, 0.0, 16.87], [-0.0, 3.5, 6.77], [-0.82, 2.33, 8.79], [-0.0, 3.5, 10.81], [-0.82, 2.33, 12.83], [-0.0, 3.5, 14.85], [-0.82, 2.33, 16.87], [-1.65, 1.17, 6.77], [-1.65, 4.66, 8.79], [-1.65, 1.17, 10.81], [-1.65, 4.66, 12.83], [-1.65, 1.17, 14.85], [-1.65, 4.66, 16.87], [-8.03, 5.24, 31.63], [-0.41, 1.16, 31.62], [0.0, 3.49, 29.99], [-9.79, 3.2, 29.2], [-7.12, 2.62, 29.21], [-8.04, 5.24, 28.39], [0.0, 3.49, 26.75], [-8.44, 2.91, 26.75], [-8.03, 5.24, 25.1], [-7.11, 2.62, 24.28], [-9.79, 3.21, 24.29], [-5.35, 4.66, 23.47], [-8.08, 5.22, 21.97], [-0.41, 1.17, 21.73], [-0.01, 3.5, 19.64], [-9.75, 3.3, 19.29], [-7.06, 2.77, 19.33], [-7.95, 5.4, 19.05], [-2.67, 4.08, 31.63], [-5.77, 2.33, 31.62], [-5.35, 4.65, 29.99], [-4.43, 2.04, 29.2], [-1.76, 1.46, 29.21], [-2.68, 4.07, 28.39], [-5.35, 4.66, 26.75], [-3.09, 1.74, 26.75], [-2.68, 4.07, 25.1], [-1.75, 1.45, 24.28], [-4.43, 2.04, 24.29], [0.0, 3.49, 23.47], [-2.62, 4.1, 21.97], [-5.77, 2.32, 21.8], [-5.35, 4.66, 20.18], [-4.49, 1.89, 19.31], [-1.79, 1.36, 19.29], [-2.77, 3.92, 19.06]], "relaxed_positions_A": [[-7.42, 3.5, 6.77], [-8.24, 2.33, 8.79], [-7.42, 3.5, 10.81], [-8.24, 2.33, 12.82], [-7.42, 3.49, 14.84], [-8.24, 2.33, 16.85], [-8.24, 5.83, 6.77], [-9.07, 4.66, 8.79], [-8.24, 5.83, 10.81], [-9.07, 4.66, 12.83], [-8.24, 5.82, 14.84], [-9.11, 4.61, 16.78], [-4.94, 3.5, 6.77], [-5.77, 2.33, 8.79], [-4.94, 3.5, 10.81], [-5.77, 2.33, 12.83], [-4.94, 3.5, 14.84], [-5.77, 2.33, 16.86], [-5.77, 5.83, 6.77], [-6.59, 4.66, 8.79], [-5.77, 5.83, 10.81], [-6.59, 4.66, 12.82], [-5.77, 5.82, 14.84], [-6.57, 4.64, 16.87], [-2.47, 3.5, 6.77], [-3.3, 2.33, 8.79], [-2.47, 3.5, 10.81], [-3.3, 2.33, 12.82], [-2.47, 3.51, 14.84], [-3.3, 2.33, 16.85], [-4.12, 1.17, 6.77], [-4.12, 4.66, 8.79], [-4.12, 1.17, 10.81], [-4.12, 4.66, 12.82], [-4.12, 1.17, 14.84], [-4.14, 4.68, 16.87], [-9.89, 3.5, 6.77], [0.0, 0.0, 8.79], [-9.89, 3.5, 10.81], [-0.0, -0.0, 12.82], [-9.9, 3.47, 14.83], [-0.0, -0.03, 16.91], [0.0, 3.5, 6.77], [-0.82, 2.33, 8.79], [0.0, 3.5, 10.81], [-0.82, 2.33, 12.82], [0.0, 3.5, 14.85], [-0.82, 2.36, 16.91], [-1.65, 1.17, 6.77], [-1.65, 4.66, 8.79], [-1.65, 1.17, 10.81], [-1.65, 4.66, 12.83], [-1.64, 1.19, 14.83], [-1.6, 4.72, 16.78], [-8.03, 5.24, 31.59], [-0.41, 1.16, 31.59], [0.0, 3.49, 29.95], [-9.79, 3.2, 29.17], [-7.12, 2.62, 29.18], [-8.04, 5.24, 28.36], [0.0, 3.5, 26.72], [-8.45, 2.91, 26.72], [-8.03, 5.24, 25.07], [-7.11, 2.62, 24.25], [-9.79, 3.21, 24.26], [-5.36, 4.66, 23.44], [-8.08, 5.22, 21.9], [-0.41, 1.16, 21.71], [-0.0, 3.5, 19.65], [-9.76, 3.28, 19.23], [-7.06, 2.74, 19.26], [-7.97, 5.37, 18.93], [-2.67, 4.08, 31.59], [-5.77, 2.33, 31.59], [-5.36, 4.66, 29.95], [-4.43, 2.04, 29.17], [-1.76, 1.46, 29.18], [-2.68, 4.08, 28.36], [-5.35, 4.66, 26.72], [-3.09, 1.75, 26.72], [-2.68, 4.08, 25.07], [-1.75, 1.46, 24.25], [-4.43, 2.04, 24.26], [0.0, 3.49, 23.44], [-2.63, 4.1, 21.9], [-5.77, 2.33, 21.77], [-5.36, 4.66, 20.1], [-4.48, 1.92, 19.25], [-1.78, 1.38, 19.23], [-2.74, 3.96, 18.93]], "largest_force_eV_per_A": 0.061}, "run_times": ["structure search with the learned potential PET-MAD and D3 (90 atoms): 96 s on 16 vCPUs (AMD EPYC).", "r²SCAN+rVV10 relaxation of a slab in our DFT code, 5 runs (36 to 90 atoms): 29 to 1,960 s each on 16 vCPUs (Intel Xeon).", "r²SCAN+rVV10 single point of a slab in our DFT code, 2 runs (90 atoms): 401 to 811 s each on 60 vCPUs (Intel Xeon).", "r²SCAN+rVV10 single point of a slab in our DFT code, 3 runs (36 to 54 atoms): 59 to 371 s each on 16 vCPUs (Intel Xeon)."]}